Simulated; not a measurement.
{"formula": "Mg(NO3)2·2H2O", "space_group": "P2_1/c", "property": "lattice thermal conductivity", "of": {"temperature_K": 600}, "method": {"name": "the phonons' Boltzmann equation with three-phonon, four-phonon and isotope scattering, and wave-like tunnelling between branches, on forces from r²SCAN+rVV10", "program": "The DFT code, phono3py 4.13 and FourPhonon 1.3, with our own scripts for the force constants", "known_error": "In our tests near 300 K, some in PBEsol, crystals that were too anharmonic for this method or had imaginary modes came out at 0.3 to 4 times the measured value."}, "notes": ["The crystal is taken as perfectly ordered, and any mixing of its elements on one kind of site, as in a solid solution, would usually lower the conductivity, and greatly if their masses differ widely.", "An element's sites are numbered in the order in which the structure lists them.", "Wavevectors q are in the reciprocal axes of the conventional cell.", "The remaining notes are on the crystal's structure and ground state.", "The gap in r²SCAN+rVV10 is typically 20 to 30% too narrow, by our tests."], "caution": "Some of these results are doubtful; see the notes after them.", "values": {"conductivity_W_per_m_K": null}, "structure": {"cell": {"a": 5.682, "b": 5.862, "c": 8.504, "beta": 91.21}, "sites": [["Mg", "2a", 0, 0, 0], ["N", "4e", 0.2508, 0.1543, 0.3025], ["H", "4e", 0.3261, 0.7003, 0.0971], ["H", "4e", 0.3963, 0.7009, 0.4384], ["O", "4e", 0.0605, 0.1144, 0.2311], ["O", "4e", 0.2592, 0.7409, 0.4988], ["O", "4e", 0.2481, 0.2314, 0.9275], ["O", "4e", 0.4413, 0.0825, 0.2537]], "relaxed_in": "r²SCAN+rVV10", "starting_structure": "a calculated one from the Materials Project"}, "ground_state": {"method": "r²SCAN+rVV10", "program": "dft", "energy_above_hull_meV_per_atom": 0, "magnetic_order": "none"}, "notes_on_the_results": {"notes": ["The conductivity isn't settled, since the calculation gives its phonons a mean width of 68.1% of their frequencies, counting none as over 100%, which is too wide for the method, whose limit is 8%. That width may be the method's error, since the crystal has stiff bonds, with phonons up to 3688 cm⁻¹, and where such bonds swing, as in a molecular ion, this method can overstate four-phonon scattering. Without four-phonon scattering, whose calculated rates are unsure once they are so high, the mean width would be 7.9%. The fitted force constants give no imaginary phonon.", "Much of the heat would pass by tunnelling between modes, which this method overestimates in a crystal of weakly bound layers, chains or molecules. The solution itself came to 1.90 W/(m K), as a mean over directions. That and the figures below may be far off, and count as no values. In our tests, crystals that were too anharmonic mostly came out at 0.4 to 0.9 times their measured conductivities, but CuI at 4 times. The force constants were fitted to the forces in 70 randomly displaced supercells, with Born charges found by perturbation theory with r²SCAN.", "By direction, the solution came to 2.26 W/(m K) along a, 0.85 along b and 2.60 along c, and its principal values are 0.85, 2.18 and 2.67. The lowest lies along b. The lowest isn't settled, since much of it is tunnelling between modes, which this method overestimates across weakly bound layers or chains.", "The heat capacity is 3.27 MJ/(m³ K). In displacements as large as classical thermal motion's, the cubic forces are 21% of the harmonic ones. The strongest bonds set that figure, which says little of a loosely held atom. Over all the modes, most of which carry little heat, the phonons' widths are on average 68.1% of their frequencies, and would be 7.9% without four-phonon scattering. Four-phonon collisions make 69% of the scattering of those that carry the heat.", "Half of the heat is carried by phonons below 46 cm⁻¹, and nine tenths below 115, in a spectrum that reaches 3688 and whose widest gap runs from 1672 to 3588. Half is carried by free paths of over 1.6 nm, in modes that hold 0.37% of the heat capacity. Half is carried by phonons that are faster than 2.9 km/s, and half by those that live longer than 0.60 ps. These medians follow whichever modes still carry the heat, so more scattering can raise them.", "By frequency, in steps of 25 cm⁻¹ from zero, the shares of the heat are 4, 56, 22, 6, 3, 1, 1, 1 and 1%, with 4% above 225. By branch, counted from the lowest at each wavevector, the first 6 carry 31, 36, 16, 2, 3 and 1%, and the other 84 together 11%.", "These are the 8 modes with the largest shares of the heat on this mesh of 175 wavevectors, each with its number of equivalent wavevectors, its frequency, speed and lifetime, and their joint share: branch 2 at q = (0, 0, 1/5), ×2, 27 cm⁻¹, 3.4 km/s, 2.6 ps, 5.9%; branch 3 at q = (1/7, 0, 0), ×2, 46 cm⁻¹, 5.2 km/s, 0.88 ps, 5.1%; branch 2 at q = (0, 1/5, 0), ×2, 37 cm⁻¹, 3.2 km/s, 1.6 ps, 5.0%; branch 1 at q = (1/7, 1/5, 0), ×4, 43 cm⁻¹, 3.1 km/s, 0.99 ps, 4.4%; branch 1 at q = (1/7, 0, 0), ×2, 21 cm⁻¹, 2.4 km/s, 3.0 ps, 3.8%; branch 1 at q = (0, 1/5, 0), ×2, 29 cm⁻¹, 2.4 km/s, 1.8 ps, 3.4%; branch 2 at q = (0, 1/5, 1/5), ×4, 39 cm⁻¹, 3.0 km/s, 0.78 ps, 3.3%; branch 2 at q = (1/7, 0, 0), ×2, 28 cm⁻¹, 3.4 km/s, 1.3 ps, 3.2%. The modes nearest Γ also stand for the longer waves that the mesh misses, so their shares, and those of the lowest frequencies, depend on the mesh. The four-phonon rates are sampled at random, so the lifetime and share of a mode that is scattered mostly that way can be far off.", "It would be 28% higher without four-phonon scattering, the same with one isotope of each element, and the same by relaxation times. Tunnelling between modes gives 93% of it, or 1.8 W/(m K), which is left out of the shares of the heat above. In grains of 100 nm, whose walls scatter every phonon, it is 1.90 W/(m K), or 100% as much. That includes 1.8 W/(m K) of tunnelling, which was calculated again with the walls' scattering added to the modes' widths. Of the heat in those grains, tunnelling aside, half is carried below 46 cm⁻¹ and nine tenths below 117, and the lowest three branches carry 83%. Tunnelling isn't calculated again for the mean values without four-phonon scattering and with one isotope of each element, but is held at 1.8 W/(m K).", "By the fitted force constants, the lowest optical mode at Γ is 66 cm⁻¹, with 81% of its kinetic energy on O (29% on O3 and 21% on O1) and 17% on N; and the lowest mode of the waves that double the cell, at q = (0, 0, 1/2), is 54 cm⁻¹, with 73% of its kinetic energy on O (21% on O4 and 19% on O3) and 16% on N. A mode can be low because its atoms are heavy, so these shares needn't show which atom is held most loosely.", "At 600 K its phonons are strongly damped. Heat then also shifts their frequencies, which is left out, and can change the value by a third or more. The widths and the four-phonon share may be too high, and the conductivity too low, since the crystal has stiff bonds, with phonons up to 3688 cm⁻¹, and where such bonds swing, as in a molecular ion, this method can overstate four-phonon scattering. Hydrogen's zero-point motion is large, and its effect on the force constants is left out. In our test, r²SCAN gave LiH 1.5 times its measured conductivity, and NaH 3 times a pressed pellet's.", "A separate calculation of its harmonic spectrum, by frozen waves, found no imaginary mode at its own wavevectors."]}, "run_times": {"this_property": ["Drawing of randomly displaced supercells: 5 s on 4 vCPUs (Intel Xeon).", "r²SCAN+rVV10 single point, 74 runs: from 7 s (120 atoms, 2 k-points) to 26 s (150 atoms, 6 k-points) on 16 vCPUs, summing to 17 min.", "r²SCAN DFPT permittivity and Born charges with their ground state (30 atoms, 36 k-points, further k-points of its own for the field's response): 15 s on 16 vCPUs (AMD EPYC).", "phono3py and FourPhonon, phonon Boltzmann transport with three-phonon scattering and randomly sampled four-phonon processes, after a fit of force constants to given forces (30 atoms, 175 three-phonon q-points): 9.7 min on 16 vCPUs (AMD EPYC).", "Together these used 7.3 vCPU-hours."]}}